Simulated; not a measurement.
{"formula": "Cs2Cu2PuO6", "space_group": "C2/m", "property": "plasma frequency and Fermi velocity", "method": {"name": "r²SCAN+U (U = 3 eV on Cu)", "program": "The DFT code and BoltzTraP2 26.3.1", "known_error": "In our tests on 28 metals, its plasma frequencies missed the measured ones by 13% in the median and were mostly too high, most of all in the magnets Fe and FeSn, at 1.7 and 2.6 times the measured."}, "notes": ["BoltzTraP2 interpolated the bands from 13118 irreducible k-points. The sums over the Fermi surface are at 300 K, without spin–orbit coupling. The plasma frequency is Drude's, unscreened. All electrons are taken to have one mean free path λ, which isn't calculated. Correlations that make electrons heavier are left out.", "In reality an actinide's 5f bands are much changed by spin–orbit coupling and by correlation, which are left out, so these figures are only a rough guide wherever those bands reach the Fermi level.", "These figures depend on the U, and this method can leave a real Mott insulator metallic.", "These are the figures of the magnetic order that is given, and can change much with that order.", "The remaining notes are on the crystal's structure and ground state.", "A partly filled 5f shell has several states in r²SCAN, and a calculation can end in one that is up to 0.1 eV per atom above the lowest, with another gap and another ranking of the magnetic orders.", "r²SCAN puts the filled 5f levels of plutonium too high and the empty ones too low, which can close a gap, and then makes its magnetic order unreliable.", "r²SCAN+U can choose the wrong magnetic order, or give one to a crystal that really has none.", "With a U, an order of the d orbitals can distort a crystal far more than it really does."], "caution": "Some of these results are doubtful; see the notes after them.", "structure": {"cell": {"a": 10.252, "b": 6.153, "c": 7.039, "beta": 117.55}, "sites": [["Cs", "4i", 0.2136, 0, 0.6403], ["Cu", "4i", 0.4037, 0, 0.1846], ["Pu", "2a", 0, 0, 0], ["O", "4i", 0.2198, 0, 0.1837], ["O", "8j", 0.014, 0.2276, 0.8006]], "relaxed_in": "r²SCAN+U (U = 3 eV on Cu)", "starting_structure": "a calculated one from the Alexandria database"}, "values": {"plasma_frequency_eV": 0.41, "rms_fermi_velocity_1e5_m_per_s": 1.82, "resistivity_times_mean_free_path_1e-16_ohm_m2": 575, "lowest_plasma_frequency_eV": 0.04, "highest_plasma_frequency_eV": 0.55, "resistivity_times_mean_free_path_along_best_axis_1e-16_ohm_m2": 339, "resistivity_times_mean_free_path_along_worst_axis_1e-16_ohm_m2": null, "spin_polarisation_of_current_percent": 100}, "ground_state": {"method": "r²SCAN+U", "program": "dft", "energy_above_hull_meV_per_atom": 135, "magnetic_order": "ferrimagnetic", "kind_of_order_is_decided_in_this_method": false}, "notes_on_the_results": {"notes": ["The plasma frequency is 0.55 eV along b, 0.44 along a and 0.04 normal to the ab plane, with a root mean square of 0.41.", "The resistivity times λ is 339 × 10⁻¹⁶ Ω m² along b, 443 along a and 65000 normal to the ab plane, with a harmonic mean of 575. A product of over 999 isn't given as a value, since it is only rough, and the k-mesh's noise can make it far too low.", "The mean plasma frequency is 0.41 eV for the spin of the positive moments and 0.00 eV for the spin of the negative moments, which add in squares. In these sums the two spins have 0.03 and 0.00 states per eV and atom. With one relaxation time, the current's spin polarisation is 100%, in favour of the spin of the positive moments.", "These figures aren't quite converged: between the two densest k-meshes that were used, the lowest, the middle and the highest plasma frequency differ by 0.02, 0.02 and 0.02 eV, and their root mean square by 4%.", "A plasma frequency under 0.2 eV may be mostly the k-mesh's noise.", "In this method it has few carriers, whose number rests on a slight overlap of the bands, so these figures are only rough.", "The remaining notes are on the crystal's structure and ground state.", "The crystal's relaxation began in space group R-3m with 11 atoms in the primitive cell, and didn't keep that symmetry.", "The ground state's moments on plutonium are the spins alone, without the orbital moments that spin–orbit coupling brings. The real moments on plutonium, and their order, may be quite different, or they may vanish.", "The crystal comes out as a metal with its U, which suits insulators: a U favours moments, and an order of charges or orbitals that would open a gap can be missed."]}, "run_times": {"this_property": ["r²SCAN+U single point with band energies, 39 runs (11 atoms, 480 k-points, spin-polarised): from 62 s (bands at 320 k-points) to 7.0 min (bands at 729 k-points) on 16 vCPUs (Intel Xeon), summing to 85 min.", "BoltzTraP2, band interpolation and Boltzmann transport, 4 runs (11 atoms, 4 bands): from 2 s (116 irreducible k-points) to 19 s (2,186 irreducible k-points) on 4 vCPUs (AMD EPYC), summing to 27 s.", "BoltzTraP2, band interpolation and Boltzmann transport, 2 runs (11 atoms, 4 bands): 93 s (6,208 irreducible k-points) and 8.7 min (13,118 irreducible k-points) on 32 vCPUs.", "Together these used 28 vCPU-hours."]}}